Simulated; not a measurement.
{"series": "recombinative desorption, as the site's atoms change (reaction: H* + H* → H₂(g); crystal: GaN; face: (10-10); cover of the other sites: none; site: two bonded surface atoms)", "what_changes": "the site's atoms", "about": "These values are gathered from the members' own records, and the series may have further members that aren't given here. A pair of members is compared in the methods that have both. The methods disagree on it if two put it in opposite orders, each by more than any stated margin, and it's otherwise too close to tell if one is within that margin. Signs are counted likewise. A percentage is null where the mean size is within the margin. Agreement between methods doesn't show that they're right.", "quantities": [{"quantity": "the barrier from the lowest earlier minimum on the surface to the saddle, in eV", "methods_and_checks": ["Plane-wave PAW DFT on slabs in the DFT code, with no zero-point terms. A learned potential proposed the structures, r²SCAN+rVV10 converged them, and any other method is a single point on those. This sort of step missed our check against measurements. Against 6 measured barriers to the desorption of H₂ from Si, Ge and diamond, and of HCl and HBr from Ge, with zero-point terms added and the lowest of our mechanisms for each, r²SCAN+rVV10 was off by 0.33 eV on average (15% of their mean size), and too high in 4. On the same structures the error was 0.34 eV (15%) in HSE06-D3(BJ), 0.43 eV (19%) in rev-vdW-DF2, 0.49 eV (21%) in RPBE. Of 8 differences over 0.3 eV between those cases, r²SCAN+rVV10 had the right sign in 8, and was off by 0.63 eV (39%) on average. Most of the references rest on desorption peaks with an assumed prefactor, and are uncertain by about 15%. The largest misses, on diamond, are each for one mechanism. RPBE has no dispersion term, so can put a state that dispersion binds, as it does a large adsorbed molecule, far too high. The methods' agreement is therefore also counted without it."], "members": [{"member": "at two bonded surface atoms (Al–H and N–H)", "r²SCAN+rVV10": 1.9, "HSE06-D3(BJ)": 1.99, "rev-vdW-DF2": 1.86, "RPBE": 1.87, "ωB97M-V": 2.12}, {"member": "at two bonded surface atoms (B–H and N–H)", "r²SCAN+rVV10": 2.03, "HSE06-D3(BJ)": 2.08, "rev-vdW-DF2": 1.98, "RPBE": 2.0, "ωB97M-V": 2.19}, {"member": "at two bonded surface atoms (Ga–H and N–H)", "r²SCAN+rVV10": 2.47, "HSE06-D3(BJ)": 2.53, "rev-vdW-DF2": 2.39, "RPBE": 2.4, "ωB97M-V": 2.68}, {"member": "at two bonded surface atoms (In–H and N–H)", "note": "No path was found."}, {"member": "at two bonded surface atoms (Sc–H and N–H)", "r²SCAN+rVV10": 0.84, "HSE06-D3(BJ)": 0.98, "rev-vdW-DF2": 0.75, "RPBE": 0.8, "ωB97M-V": 1.19}], "agreement": {"margin": 0.03, "all methods but RPBE": {"on_each_member's_sign": {"agree": 4, "disagree": 0}, "on_each_pair's_order": {"agree": 6, "disagree": 0}}, "all methods": {"on_each_member's_sign": {"agree": 4, "disagree": 0}, "on_each_pair's_order": {"agree": 6, "disagree": 0}}, "HSE06-D3(BJ) against r²SCAN+rVV10": {"on_each_member's_sign": {"agree": 4, "disagree": 0}, "on_each_pair's_order": {"agree": 6, "disagree": 0}, "mean_difference": 0.085, "mean_absolute_difference_as_percent_of_the_mean_size": 4.7, "mean_absolute_difference_in_changes_between_members_as_percent_of_their_mean_size": 6.0}, "rev-vdW-DF2 against r²SCAN+rVV10": {"on_each_member's_sign": {"agree": 4, "disagree": 0}, "on_each_pair's_order": {"agree": 6, "disagree": 0}, "mean_difference": -0.065, "mean_absolute_difference_as_percent_of_the_mean_size": 3.6, "mean_absolute_difference_in_changes_between_members_as_percent_of_their_mean_size": 3.6}, "ωB97M-V against r²SCAN+rVV10": {"on_each_member's_sign": {"agree": 4, "disagree": 0}, "on_each_pair's_order": {"agree": 6, "disagree": 0}, "mean_difference": 0.235, "mean_absolute_difference_as_percent_of_the_mean_size": 13.0, "mean_absolute_difference_in_changes_between_members_as_percent_of_their_mean_size": 11.6}, "RPBE against r²SCAN+rVV10": {"on_each_member's_sign": {"agree": 4, "disagree": 0}, "on_each_pair's_order": {"agree": 6, "disagree": 0}, "mean_difference": -0.0425, "mean_absolute_difference_as_percent_of_the_mean_size": 2.3, "mean_absolute_difference_in_changes_between_members_as_percent_of_their_mean_size": 2.6}}}, {"quantity": "the largest rise on the whole way from the reactants to the products, any desorption included, in eV", "methods_and_checks": ["Plane-wave PAW DFT on slabs in the DFT code, with no zero-point terms. A learned potential proposed the structures, r²SCAN+rVV10 converged them, and any other method is a single point on those. This sort of step missed our check against measurements. Against 6 measured barriers to the desorption of H₂ from Si, Ge and diamond, and of HCl and HBr from Ge, with zero-point terms added and the lowest of our mechanisms for each, r²SCAN+rVV10 was off by 0.33 eV on average (15% of their mean size), and too high in 4. On the same structures the error was 0.34 eV (15%) in HSE06-D3(BJ), 0.43 eV (19%) in rev-vdW-DF2, 0.49 eV (21%) in RPBE. Of 8 differences over 0.3 eV between those cases, r²SCAN+rVV10 had the right sign in 8, and was off by 0.63 eV (39%) on average. Most of the references rest on desorption peaks with an assumed prefactor, and are uncertain by about 15%. The largest misses, on diamond, are each for one mechanism. RPBE has no dispersion term, so can put a state that dispersion binds, as it does a large adsorbed molecule, far too high. The methods' agreement is therefore also counted without it."], "members": [{"member": "at two bonded surface atoms (Al–H and N–H)", "r²SCAN+rVV10": 1.9, "HSE06-D3(BJ)": 1.99, "rev-vdW-DF2": 1.86, "RPBE": 1.87, "ωB97M-V": 2.12}, {"member": "at two bonded surface atoms (B–H and N–H)", "r²SCAN+rVV10": 2.03, "HSE06-D3(BJ)": 2.08, "rev-vdW-DF2": 1.98, "RPBE": 2.0, "ωB97M-V": 2.19}, {"member": "at two bonded surface atoms (Ga–H and N–H)", "r²SCAN+rVV10": 2.47, "HSE06-D3(BJ)": 2.53, "rev-vdW-DF2": 2.39, "RPBE": 2.4, "ωB97M-V": 2.68}, {"member": "at two bonded surface atoms (In–H and N–H)", "note": "No path was found."}, {"member": "at two bonded surface atoms (Sc–H and N–H)", "r²SCAN+rVV10": 0.84, "HSE06-D3(BJ)": 1.04, "rev-vdW-DF2": 0.75, "RPBE": 0.8, "ωB97M-V": 1.19}], "agreement": {"margin": 0.03, "all methods but RPBE": {"on_each_member's_sign": {"agree": 4, "disagree": 0}, "on_each_pair's_order": {"agree": 6, "disagree": 0}}, "all methods": {"on_each_member's_sign": {"agree": 4, "disagree": 0}, "on_each_pair's_order": {"agree": 6, "disagree": 0}}, "HSE06-D3(BJ) against r²SCAN+rVV10": {"on_each_member's_sign": {"agree": 4, "disagree": 0}, "on_each_pair's_order": {"agree": 6, "disagree": 0}, "mean_difference": 0.1, "mean_absolute_difference_as_percent_of_the_mean_size": 5.5, "mean_absolute_difference_in_changes_between_members_as_percent_of_their_mean_size": 9.6}, "rev-vdW-DF2 against r²SCAN+rVV10": {"on_each_member's_sign": {"agree": 4, "disagree": 0}, "on_each_pair's_order": {"agree": 6, "disagree": 0}, "mean_difference": -0.065, "mean_absolute_difference_as_percent_of_the_mean_size": 3.6, "mean_absolute_difference_in_changes_between_members_as_percent_of_their_mean_size": 3.6}, "ωB97M-V against r²SCAN+rVV10": {"on_each_member's_sign": {"agree": 4, "disagree": 0}, "on_each_pair's_order": {"agree": 6, "disagree": 0}, "mean_difference": 0.235, "mean_absolute_difference_as_percent_of_the_mean_size": 13.0, "mean_absolute_difference_in_changes_between_members_as_percent_of_their_mean_size": 11.6}, "RPBE against r²SCAN+rVV10": {"on_each_member's_sign": {"agree": 4, "disagree": 0}, "on_each_pair's_order": {"agree": 6, "disagree": 0}, "mean_difference": -0.0425, "mean_absolute_difference_as_percent_of_the_mean_size": 2.3, "mean_absolute_difference_in_changes_between_members_as_percent_of_their_mean_size": 2.6}}}, {"quantity": "the reaction energy, in eV", "methods_and_checks": ["Plane-wave PAW DFT on slabs in the DFT code, with no zero-point terms. A learned potential proposed the structures, r²SCAN+rVV10 converged them, and any other method is a single point on those. This sort of step missed our check against measurements. Against 6 measured barriers to the desorption of H₂ from Si, Ge and diamond, and of HCl and HBr from Ge, with zero-point terms added and the lowest of our mechanisms for each, r²SCAN+rVV10 was off by 0.33 eV on average (15% of their mean size), and too high in 4. On the same structures the error was 0.34 eV (15%) in HSE06-D3(BJ), 0.43 eV (19%) in rev-vdW-DF2, 0.49 eV (21%) in RPBE. Of 8 differences over 0.3 eV between those cases, r²SCAN+rVV10 had the right sign in 8, and was off by 0.63 eV (39%) on average. Most of the references rest on desorption peaks with an assumed prefactor, and are uncertain by about 15%. The largest misses, on diamond, are each for one mechanism. RPBE has no dispersion term, so can put a state that dispersion binds, as it does a large adsorbed molecule, far too high. The methods' agreement is therefore also counted without it."], "members": [{"member": "at two bonded surface atoms (Al–H and N–H)", "r²SCAN+rVV10": 1.73, "HSE06-D3(BJ)": 1.84, "rev-vdW-DF2": 1.58, "RPBE": 1.42, "ωB97M-V": 1.79}, {"member": "at two bonded surface atoms (B–H and N–H)", "r²SCAN+rVV10": 0.78, "HSE06-D3(BJ)": 0.9, "rev-vdW-DF2": 0.67, "RPBE": 0.48, "ωB97M-V": 0.79}, {"member": "at two bonded surface atoms (Ga–H and N–H)", "r²SCAN+rVV10": 1.94, "HSE06-D3(BJ)": 2.02, "rev-vdW-DF2": 1.75, "RPBE": 1.57, "ωB97M-V": 2.03}, {"member": "at two bonded surface atoms (In–H and N–H)", "r²SCAN+rVV10": 2.27, "HSE06-D3(BJ)": 2.4, "rev-vdW-DF2": 2.05, "RPBE": 1.89, "ωB97M-V": 2.47}, {"member": "at two bonded surface atoms (Sc–H and N–H)", "r²SCAN+rVV10": 0.83, "HSE06-D3(BJ)": 1.04, "rev-vdW-DF2": 0.66, "RPBE": 0.52, "ωB97M-V": 1.09}], "agreement": {"margin": 0.03, "all methods but RPBE": {"on_each_member's_sign": {"agree": 5, "disagree": 0}, "on_each_pair's_order": {"agree": 9, "disagree": 0, "too_close_to_tell": 1}}, "all methods": {"on_each_member's_sign": {"agree": 5, "disagree": 0}, "on_each_pair's_order": {"agree": 9, "disagree": 0, "too_close_to_tell": 1}}, "HSE06-D3(BJ) against r²SCAN+rVV10": {"on_each_member's_sign": {"agree": 5, "disagree": 0}, "on_each_pair's_order": {"agree": 10, "disagree": 0}, "mean_difference": 0.13, "mean_absolute_difference_as_percent_of_the_mean_size": 8.6, "mean_absolute_difference_in_changes_between_members_as_percent_of_their_mean_size": 6.8}, "rev-vdW-DF2 against r²SCAN+rVV10": {"on_each_member's_sign": {"agree": 5, "disagree": 0}, "on_each_pair's_order": {"agree": 9, "disagree": 0, "too_close_to_tell": 1}, "mean_difference": -0.168, "mean_absolute_difference_as_percent_of_the_mean_size": 11.1, "mean_absolute_difference_in_changes_between_members_as_percent_of_their_mean_size": 6.4}, "ωB97M-V against r²SCAN+rVV10": {"on_each_member's_sign": {"agree": 5, "disagree": 0}, "on_each_pair's_order": {"agree": 10, "disagree": 0}, "mean_difference": 0.124, "mean_absolute_difference_as_percent_of_the_mean_size": 8.2, "mean_absolute_difference_in_changes_between_members_as_percent_of_their_mean_size": 15.6}, "RPBE against r²SCAN+rVV10": {"on_each_member's_sign": {"agree": 5, "disagree": 0}, "on_each_pair's_order": {"agree": 10, "disagree": 0}, "mean_difference": -0.334, "mean_absolute_difference_as_percent_of_the_mean_size": 22.1, "mean_absolute_difference_in_changes_between_members_as_percent_of_their_mean_size": 5.4}}}]}